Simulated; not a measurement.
{"formula": "Ta2Pd3Se8", "space_group": "Pbam", "property": "point defect", "of": {"defect": "Pd on Ta's site"}, "method": {"name": "r²SCAN supercell at one k-point, searched from several starting structures in PBEsol, corrected for its size, and set against HSE06's band edges", "program": "VASP 6.6.1, with our DFT code for the band edges and the permittivity, and pydefect 0.10.1 for the correction"}, "notes": ["Charges from +3 to −3 were calculated, in a supercell of 78 atoms whose images lie 10.7 Å apart. There, at one mean-value k-point, away from Γ, VASP relaxed 24 defect structures with PBEsol, and then, with r²SCAN, the best at each charge that the defect held. A relaxation stops, often at its first step in the second functional, once it is predicted to gain under 4 meV more in the first or 8 meV in the second, and that gain is counted. One that runs out of steps may have up to 50 meV left. The size correction (after Kumagai and Oba) uses a static permittivity of 11.5 to 17.7 by axis."], "caution": "Some of these results are doubtful; see the notes after them.", "values": {"host_band_gap_eV": 1.24, "stable_charges": [1, 0, -1], "transition_levels": [{"charges": "+1/0", "above_valence_band_eV": 0.53, "below_conduction_band_eV": 0.71}, {"charges": "0/-1", "above_valence_band_eV": 0.79, "below_conduction_band_eV": 0.45}], "formation_energy_with_fermi_level_at_valence_band_top_eV": {"+3": 1.99, "+1": 1.24, "0": 1.77, "-1": 2.55}, "formation_energy_with_fermi_level_in_mid_gap_eV": 1.77, "growth_for_these_energies": {"favours_the_defect": "most", "chemical_potentials_from_elements_at_0_K_eV": {"Pd": -0.58, "Ta": -2.98}, "in_equilibrium_with": ["solid PdSe from the Materials Project", "solid PdSe₂ from the Materials Project"]}, "opposite_growth": {"chemical_potentials_from_elements_at_0_K_eV": {"Pd": -0.22, "Ta": -1.32}, "in_equilibrium_with": ["solid TaPd₅ from Alexandria", "solid TaSe₂ from the Materials Project"], "adds_to_formation_energy_eV": 1.29}, "unpaired_electrons": {"+1": 0, "0": 1, "-1": null}, "capture_of_a_carrier": {"charge_before": 1, "captures": "electron", "zero_phonon_line_eV": 0.71, "relaxation_energy_eV": 0.08, "mean_phonon_energy_meV": null, "huang_rhys_factor": null, "classical_barrier_to_nonradiative_capture_eV": null, "emission_peak_if_radiative_eV": 0.63, "emission_width_at_300_K_eV": 0.15}}, "structure": {"cell": {"a": 11.053, "b": 15.456, "c": 3.583}, "sites": [["Pd", "2a", 0, 0, 0], ["Pd", "4g", 0.1406, 0.2782, 0], ["Ta", "4h", 0.2007, 0.8769, 0.5], ["Se", "4g", 0.0322, 0.8434, 0], ["Se", "4g", 0.2223, 0.9996, 0], ["Se", "4h", 0.0679, 0.3759, 0.5], ["Se", "4h", 0.2334, 0.7134, 0.5]], "relaxed_in": "r²SCAN", "starting_structure": "a calculated one from the Materials Project"}, "ground_state": {"method": "r²SCAN", "program": "our DFT code", "energy_above_hull_meV_per_atom": 0, "magnetic_order": "none"}, "notes_on_the_results": {"notes": ["Aligned by the mean electrostatic potential, HSE06's valence-band top lies 0.27 eV below r²SCAN's, and its conduction-band bottom 0.18 eV above r²SCAN's, whose gap is 0.79 eV with the supercell's settings. These values leave out spin–orbit coupling, which narrows the ground state's gap by 0.02 eV. Unless it is said below, a deep level stays put while those edges move, so its depth changes by that edge's shift.", "At a charge of −1, it has 6 Se at 2.56 to 2.69 Å and 2 Pd at 3.09 Å, where Ta had 6 Se at 2.55 to 2.64 Å and 2 Pd at 2.93 Å. At a charge of 0, with one unpaired electron and 43% of the atoms' spin on two Pd and one Se, it has 6 Se at 2.55 to 2.65 Å and 2 Pd at 2.93 to 3.13 Å, where Ta had 6 Se at 2.55 to 2.64 Å and 2 Pd at 2.93 Å. At a charge of +1, it has 6 Se at 2.55 to 2.66 Å and 1 Pd at 2.87 Å, where Ta had 6 Se at 2.55 to 2.64 Å and 2 Pd at 2.93 Å (of which 1 Pd is now 3.17 Å away).", "At a charge of −3 it or the atoms near it can rearrange, but the best such structure that was found misses being stable by 0.20 eV where it comes nearest: it has 4 Se at 2.48 Å, where Ta had 6 Se at 2.55 to 2.64 Å and 2 Pd at 2.93 Å (of which 2 Pd are now 3.46 Å away and 2 Se are now 3.20 to 3.61 Å away), and lies 0.7 Å off the site.", "At a charge of +1 the defect can capture an electron from the conduction-band bottom, which frees 0.71 eV. The atoms then move, by 2.2 amu^½ Å in mass-weighted distance, and give 0.08 eV to phonons, so the emission peaks at 0.63 eV. They relax too little within the cell for the phonons' energy to be told from noise, but by a classical estimate the band is 0.15 eV wide at half its height at 300 K. As it came, that energy is 15 meV, for a Huang–Rhys factor of 5.0, which is only for information. The two states' parabolas cross 1.3 eV up, which is the classical barrier to capture without light. Any error in HSE06's gap passes into these energies. With so little relaxation the barrier can't be told from noise either. In our tests in GaN, this method's emission peaks were 0.15 to 0.9 eV too low.", "Where Pd has a partly filled d or f shell, its levels are less sure, since r²SCAN misplaces such a shell. The spin isn't settled, since with two unpaired electrons the charge of −1 lies only about 0.09 eV higher than with none. Not every starting structure settled in the search for a distortion that traps a hole at a charge of −3, so a lower state at a charge of −2 may have been missed.", "These numbers aren't settled, and are only for information. With the Fermi level at the valence-band top, the formation energy came out at 1.80 eV at a charge of +2, 4.03 eV at −2 and 5.22 eV at −3.", "At a charge of +3, where it isn't stable, the last carriers may be the band's own, which only so small a cell holds near the defect. Each charge's spin was chosen at a k-point that splits degenerate levels, and in PBEsol unless another came close there, so a higher one may be the true one. Only the nearest neighbours are listed, so longer bonds may be left out.", "The remaining notes are on the crystal's structure and ground state.", "At its size, the gap in r²SCAN is typically 20 to 40% too narrow, by our tests, and can be under half the real one."], "on_the_method": {"known_error": "This sort of defect wasn't checked systematically, but donors' levels deeper than 0.1 eV were 0.4 eV from measured ones on average, and anion vacancies' 0.6 eV; formation energies were 0.5 eV off for Schottky and Frenkel pairs, nearly all in halides, and a like calculation of neutral oxygen vacancies was 0.8 eV off."}}, "run_times": {"this_property": ["Our DFT code, r²SCAN single point (26 atoms, 20 k-points): 28 s on 4 vCPUs (AMD EPYC).", "Our DFT code, HSE06 single point with band energies (26 atoms, 24 k-points, bands at 5 k-points): 6.0 min on 32 vCPUs (AMD EPYC).", "Our DFT code, HSE06 single point (26 atoms, 24 k-points): 4.1 min on 32 vCPUs (AMD EPYC).", "Our DFT code, r²SCAN single point with band energies (26 atoms, 32 k-points, bands at 4 k-points): 44 s on 4 vCPUs (AMD EPYC).", "Our DFT code, r²SCAN DFPT Γ-point phonons, permittivity and Born charges with their ground state (26 atoms, 40 k-points, 144-point k-mesh for the density and further k-points of its own for the field's response): 18 s on one H100 GPU.", "pydefect, finite-size charge corrections, 29 runs: 2 to 3 s each on 4 vCPUs, summing to 65 s.", "Its runs, timed or not, include those on the perfect crystal, and any on an element, but not those behind its hull of competing phases."]}}